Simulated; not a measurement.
{"formula": "Ca3YbN2I2", "space_group": "P3m1", "property": "effective masses", "method": {"name": "r²SCAN without spin–orbit coupling or phonons, as the bare bands' conductivity masses, averaged over each edge's carriers at 300 K", "program": "The DFT code and BoltzTraP2 26.3.1"}, "notes": ["A carrier's mass is the harmonic mean over directions.", "The distance to the next band is the least at one k-point, among the states within 0.1 eV of the edge.", "Spin–orbit coupling on its heavy atoms can change the masses markedly.", "Spin–orbit coupling splits a degenerate valence top, and can make the holes' density-of-states mass lighter.", "Values are capped at 50 mₑ. A heavier mass is only rough, and the interpolation's noise can make it far too light.", "r²SCAN puts ytterbium's filled 4f states too high, so the holes here may be theirs where a real crystal's aren't.", "Coordinates of k are in the reciprocal axes of the conventional cell.", "The remaining notes are on the crystal's structure and ground state.", "r²SCAN binds trivalent Yb too weakly, by about 0.6 eV for each Yb atom beyond its usual error, and divalent YbCl₂ by 0.4, in our tests against measurement.", "r²SCAN puts ytterbium's filled 4f states too high, so the real gap may be much wider than r²SCAN's.", "The ground state's two gaps alone don't show whether spin–orbit coupling has inverted the bands.", "With spin–orbit coupling a gap in r²SCAN is usually too narrow, unless the bands are inverted, so it needn't be nearer the real one than the gap without."], "caution": "Some of these results are doubtful; see the notes after them.", "structure": {"cell": {"a": 3.784, "c": 14.497}, "sites": [["Ca", "1a", 0, 0, 0], ["Ca", "1a", 0, 0, 0.3367], ["Ca", "1b", "1/3", "2/3", 0.5016], ["Yb", "1b", "1/3", "2/3", 0.8349], ["N", "1c", "2/3", "1/3", 0.4183], ["N", "1c", "2/3", "1/3", 0.9136], ["I", "1a", 0, 0, 0.6704], ["I", "1b", "1/3", "2/3", 0.1668]], "relaxed_in": "r²SCAN", "starting_structure": "a calculated one from the Open Quantum Materials Database"}, "values": {"electron_mass_mₑ": 0.79, "electron_masses_by_direction_mₑ": {"in the ab plane": 0.59, "along c": 2.3}, "electron_density_of_states_mass_mₑ": 1.8, "effective_density_of_conduction_states_at_300_K_per_cm3": 6.3e+19, "conduction_bottom_at": "M", "distance_to_the_next_conduction_band_eV": 0.25, "hole_mass_mₑ": "over 50", "hole_masses_by_direction_mₑ": {"in the ab plane": "over 50", "along c": "over 50"}, "hole_density_of_states_mass_mₑ": "over 50", "valence_top_at": "Γ", "distance_to_the_next_valence_band_eV": 0.0}, "ground_state": {"method": "r²SCAN", "program": "dft", "energy_above_hull_meV_per_atom": 46, "magnetic_order": "none"}, "notes_on_the_results": {"notes": ["Holes, whose edge lies at Γ: 120 mₑ in the ab plane and 13000 along c, with a harmonic mean of 180. Their density-of-states mass, with all bands and valleys, is 52 mₑ. Two bands meet at the edge, to within 5 meV.", "HSE06 puts the valence top near k = (0.29, 0.14, 0.5), so the holes' masses may differ from these.", "The gap of these bands, 0.29 eV, is well under HSE06's, 1.76, so their edges may be other states than the real ones, or have other shapes."], "on_the_method": {"known_error": "We have no test on bands as narrow as its holes', whose masses depend strongly on the functional, and whose real carriers often hop as small polarons."}}, "run_times": {"this_property": ["r²SCAN single point with band energies, 2 runs (8 atoms, 192 k-points): 15 s (bands at 1 k-point) and 22 s (bands at 42 k-points) on 4 vCPUs (Intel Xeon).", "r²SCAN single point with band energies, 4 runs (8 atoms, 192 k-points): from 11 s (bands at 192 k-points) to 19 s (bands at 144 k-points) on 16 vCPUs (Intel Xeon), summing to 64 s.", "BoltzTraP2, band interpolation and Boltzmann transport (8 atoms, 9 bands, 338 irreducible k-points): 8 s on 4 vCPUs (Intel Xeon).", "Together these used 20 vCPU-minutes."]}}